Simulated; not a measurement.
{"formula": "CrCoGe", "space_group": "P6_3/mmc", "property": "Bader charges", "method": {"name": "r²SCAN, with Bader's analysis of the density", "program": "our DFT code", "known_error": "In our tests on over 100 crystals, our DFT code's and VASP's mean charges of an element differed by 0.01 e in the median, and by about 0.3 e at most, in perchlorates, where our DFT code's match a calculation with all the electrons."}, "notes": ["A Bader charge is not an oxidation state: in a salt it's usually smaller, and in an alloy it also counts how the atoms share the space.", "Our own script averages the atoms' charges, and gives any maximum of the density on a bond between two like atoms of a non-metal or metalloid to those atoms.", "Electrons between the atoms, as in an electride, count as an atom's unless the density has a maximum there.", "The remaining notes are on the crystal's structure and ground state.", "A real form can lie above another if it is made at high pressure or temperature. DFT can also misrank two forms, as r²SCAN puts rutile above anatase, and hcp Co above bcc.", "r²SCAN puts the magnetic metals Cr, Fe and Co too low in energy beside many of their compounds, so one that has been made can seem unstable, most of all where that element is among its competing phases.", "r²SCAN can give a metal moments that are too large, or that the real one lacks, and can choose the wrong order.", "r²SCAN's large moments on Cr made several metals' volumes over 5% too large in our tests."], "values": {"mean_charges_e": {"Cr": 0.76, "Co": -0.41, "Ge": -0.36}, "mean_basin_volumes_Å3": {"Cr": 10.4, "Co": 12.3, "Ge": 14.7}}, "structure": {"cell": {"a": 4.096, "c": 5.154}, "sites": [["Cr", "2a", 0, 0, 0], ["Co", "2c", "1/3", "2/3", 0.25], ["Ge", "2d", "1/3", "2/3", 0.75]], "relaxed_in": "r²SCAN", "starting_structure": "a measured one from the Crystallography Open Database"}, "ground_state": {"method": "r²SCAN", "program": "our DFT code", "energy_above_hull_meV_per_atom": 41, "magnetic_order": "antiferromagnetic"}, "notes_on_the_results": {"notes": ["The remaining notes are on the crystal's structure and ground state.", "The crystal lies 41 meV per atom above another structure of this formula, one built by analogy in space group Pnma."]}, "run_times": {"this_property": ["Our DFT code, r²SCAN single point with Bader charges (6 atoms, 1,440 k-points, spin-polarised): 45 s on 4 vCPUs (AMD EPYC)."]}}